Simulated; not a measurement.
{"formula": "Sn2TeSe6", "space_group": "C2/m", "property": "point defect", "of": {"defect": "Sb on Te's site"}, "method": {"name": "r²SCAN+rVV10 supercell at one k-point, searched from several starting structures in PBEsol, corrected for its size, and set against HSE06's band edges", "program": "VASP 6.6.1, with our DFT code for the band edges and the permittivity, and pydefect 0.10.1 for the correction"}, "notes": ["Charges from +1 to −1 were calculated, in a supercell of 54 atoms whose images lie 11.6 Å apart. There, at one mean-value k-point, away from Γ, VASP relaxed eight defect structures with PBEsol, and then, with r²SCAN+rVV10, the best at each charge that the defect held. A relaxation stops, often at its first step in the second functional, once it is predicted to gain under 4 meV more in the first or 8 meV in the second, and that gain is counted. One that runs out of steps may have up to 50 meV left. The size correction (after Kumagai and Oba) uses a static permittivity of 9 to 66 by axis."], "caution": "Some of these results are doubtful; see the notes after them.", "structure": {"cell": {"a": 16.674, "b": 3.864, "c": 7.734, "beta": 103.06}, "sites": [["Sn", "4i", 0.3327, 0, 0.6649], ["Te", "2a", 0, 0, 0], ["Se", "4i", 0.1725, 0, 0.0898], ["Se", "4i", 0.166, 0, 0.5824], ["Se", "4i", 0.5002, 0, 0.7376]], "relaxed_in": "r²SCAN+rVV10", "starting_structure": "a calculated one from the Alexandria database"}, "values": {"host_band_gap_eV": 0.59, "stable_charges": [1, 0, -1], "transition_levels": [{"charges": "+1/0", "above_valence_band_eV": 0.12, "below_conduction_band_eV": 0.47}, {"charges": "0/-1", "above_valence_band_eV": 0.22, "below_conduction_band_eV": 0.38}], "formation_energy_with_fermi_level_at_valence_band_top_eV": {"+1": 0.18, "0": 0.29, "-1": 0.51}, "formation_energy_with_fermi_level_in_mid_gap_eV": 0.22, "growth_for_these_energies": {"favours_the_defect": "most", "chemical_potentials_from_elements_at_0_K_eV": {"Sb": -0.69, "Te": 0.0}, "in_equilibrium_with": ["the phases into which the crystal would decompose, in its place", "solid TeSe₂ from the Materials Project", "solid SbSe₂ (structure by analogy)"]}, "unpaired_electrons": {"+1": 0, "0": 1, "-1": 0}, "capture_of_a_carrier": {"charge_before": 0, "captures": "electron", "zero_phonon_line_eV": 0.37, "relaxation_energy_eV": 0.17, "mean_phonon_energy_meV": null, "huang_rhys_factor": null, "classical_barrier_to_nonradiative_capture_eV": null, "emission_peak_if_radiative_eV": null, "emission_width_at_300_K_eV": null}}, "ground_state": {"method": "r²SCAN+rVV10", "program": "our DFT code", "energy_above_hull_meV_per_atom": 8, "magnetic_order": "none"}, "notes_on_the_results": {"notes": ["Aligned by the mean electrostatic potential, HSE06's valence-band top lies 0.12 eV below r²SCAN+rVV10's, and its conduction-band bottom 0.16 eV above r²SCAN+rVV10's, whose gap is 0.31 eV with the supercell's settings. These values leave out spin–orbit coupling, which hardly changes the ground state's gap. Unless it is said below, a deep level stays put while those edges move, so its depth changes by that edge's shift.", "At a charge of −1, it has 6 Se at 2.83 Å, where Te had 6 Se at 2.80 Å. At a charge of 0, with one unpaired electron and 74% of the atoms' spin on one Sb and six Se, it has 6 Se at 2.78 Å, where Te had 6 Se at 2.80 Å. At a charge of +1, it has 6 Se at 2.72 Å, where Te had 6 Se at 2.80 Å.", "These energies put the crystal 8 meV per atom above its competing phases of other formulas, which is within the functional's error, so it is taken as level with them, which narrows the chemical potentials' range or fixes them.", "At a charge of 0 the defect can capture an electron from the conduction-band bottom, which frees 0.37 eV. The atoms then move, by 1.4 amu^½ Å in mass-weighted distance, and give 0.17 eV to phonons, so the emission peaks at 0.20 eV. Of that relaxation, 0.09 eV is the correction for the cell's size, mostly for the ions' polarisation beyond it. The motion and its forces are only those within the cell. They relax too little within the cell for the phonons' energy to be told from noise, but by a classical estimate the band is 0.22 eV wide at half its height at 300 K. As it came, that energy is 19 meV, for a Huang–Rhys factor of 9.0, which is only for information. The two states' parabolas cross 0.06 eV up, which is the classical barrier to capture without light. Any error in HSE06's gap passes into these energies. With so little relaxation the barrier can't be told from noise either. By these energies so much of what the capture frees goes to phonons that it would hardly give light, so its peak and width are only for information. In our tests in GaN, this method's emission peaks were 0.15 to 0.9 eV too low.", "With the Fermi level less than 0.08 eV below the conduction-band bottom its energy is below zero, so it would form until it had pushed the Fermi level back.", "The level (+1/0) lies inside r²SCAN's own valence band, and would leave the gap if it moved with that edge to HSE06's. The charge 0 is stable by only 0.05 eV, which is within this method's error, so it may not be stable at all. Only the nearest neighbours are listed, so longer bonds may be left out.", "The remaining notes are on the crystal's structure and ground state.", "In r²SCAN+rVV10, a gap as narrow as this crystal's is often half the real one, or less."], "on_the_method": {"known_error": "Twenty donors' levels were 0.15 eV from measured ones on average, but the seven deeper than 0.1 eV were 0.4 off and the worst 1.4; formation energies were 0.5 eV off for Schottky and Frenkel pairs, nearly all in halides, and a like calculation of neutral oxygen vacancies was 0.8 eV off."}}, "run_times": {"this_property": ["Our DFT code, r²SCAN single point, 2 runs (9 atoms): 8 s (36 k-points) and 15 s (160 k-points) on 4 vCPUs (AMD EPYC).", "Our DFT code, r²SCAN single point with band energies (9 atoms, 96 k-points, bands at 170 k-points): 19 s on 16 vCPUs (AMD EPYC).", "Our DFT code, r²SCAN single point with band energies (9 atoms, 96 k-points, bands at 53 k-points): 19 s on 4 vCPUs (AMD EPYC).", "Our DFT code, HSE06 single point with band energies (9 atoms, 80 k-points, bands at 6 k-points): 4.0 min on 16 vCPUs (Intel Xeon).", "Our DFT code, r²SCAN single point with band energies (9 atoms, 96 k-points, bands at 4 k-points): 20 s on 4 vCPUs (Intel Xeon).", "Our DFT code, r²SCAN DFPT Γ-point phonons, permittivity and Born charges with their ground state (9 atoms, 96 k-points, 288-point k-mesh for the density and further k-points of its own for the field's response): 4.3 min on 16 vCPUs (Intel Xeon).", "pydefect, finite-size charge corrections, 10 runs: 2 to 3 s each on 4 vCPUs, summing to 26 s.", "Its runs, timed or not, include those on the perfect crystal, and any on an element, but not those behind its hull of competing phases."]}}